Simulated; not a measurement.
{"formula": "MgTi2Pd8", "space_group": "C2/m", "property": "optical response and colour of a metal", "method": {"name": "r²SCAN", "program": "dft", "known_error": "In our tests on 21 metals, its reflectance near 633 nm missed the measured one by 4 percentage points in the median, but by 19 to 28 in copper, TiN and AuAl₂, and in an earlier test by 38 in VN."}, "notes": ["The spectrum is that of independent particles, without local fields or spin–orbit coupling. The free electrons' damping isn't calculated, but taken as 0.1 eV. The transitions between bands are smeared by 0.1 eV, and their lifetimes, which would smooth peaks and dips, are left out.", "A reflectance is a flat surface's at normal incidence, and the colour is that of its mirror reflection in daylight. They and ε are means over polarisations. The film is free-standing and has that mean ε, and the sunlight is AM1.5G. The sphere is far smaller than the wavelength, and a value for a range is a mean over photon energy.", "The lowest plasmon is taken as the first energy at which ε₁ rises through zero with an ε₂ under 2, or under 5 if that zero is sharp. The strongest peak of energy loss can lie far higher. Over 8 eV ε₁ often grazes zero, so the plasmon can be many eV wide, and another zero could have counted. Its energy hasn't been tested against measurement."], "structure": {"cell": {"a": 13.938, "b": 3.948, "c": 6.342, "beta": 106.93}, "sites": [["Mg", "2a", 0, 0, 0], ["Ti", "4i", 0.2792, 0, 0.3337], ["Pd", "4i", 0.1015, 0, 0.4633], ["Pd", "4i", 0.1794, 0, 0.9165], ["Pd", "4i", 0.3522, 0, 0.7936], ["Pd", "4i", 0.4566, 0, 0.2759]], "relaxed_in": "r²SCAN", "starting_structure": "a calculated one from the Alexandria database"}, "values": {"unscreened_plasma_energy_of_free_electrons_eV": 3.01, "least_unscreened_plasma_energy_over_polarisations_eV": 2.79, "polarisation_of_plasmon_and_onset": "in the direction in which the crystal conducts best", "lowest_plasmon_eV": 8.76, "interband_onset_eV": null, "reflectance_percent": {"450 nm": 60, "550 nm": 59, "633 nm": 58, "650 nm": 59}, "permittivity_at_633_nm": {"ε1": 0.77, "ε2": 28}, "interband_ε2": {"0.5 eV": 74, "0.75 eV": 50, "1 eV": 41, "1.25 eV": 36, "1.5 eV": 32, "2 eV": 28, "3 eV": 20, "5 eV": 6.1}, "colour_CIELAB": {"L*": 81, "a*": 0, "b*": -2, "C*": 2}, "sunlight_absorbed_by_an_opaque_piece_percent": 38, "daylight_through_a_10_nm_film_percent": 16, "width_of_hyperbolic_range_eV": 0.0, "absorption_of_a_small_sphere_in_water_um2_per_um3": {"400 to 700 nm": 11, "700 to 1350 nm": 4.0}, "mean_interband_ε2_from_800_to_2500_nm": 44}, "ground_state": {"method": "r²SCAN", "program": "dft", "energy_above_hull_meV_per_atom": 80, "magnetic_order": "none"}, "notes_on_the_results": {"notes": ["The free electrons' plasma energy is 3.01 eV (3.2 at 28° from c, 3.0 along b and 2.8 at 45° from a). The plasmon is given for light polarised in the direction in which the crystal conducts best. That polarisation's ε₁ first rises through zero at 1.48 eV, but with an ε₂ of 28 that is too damped to count as a plasmon. The lowest zero that is sharp, or has little loss, is the plasmon at 8.76 eV.", "For light polarised in the direction in which the crystal conducts best, the ε₂ of the transitions between bands is already over 1 at 0.3 eV, the lowest energy that is looked at, so no onset is given. A clear window, in which it stays under 1 just above the plasmon, is looked for only where the plasmon lies under 5 eV.", "At 633 nm, by axis, ε is −1.3 + 31i along b, −0.45 + 27i at 13° from c and 4.1 + 26i at 30° from a. Depending on the polarisation, the reflectance runs from 55 to 61%, a contrast of 6 points.", "The absorption of a small sphere of it in water has no strong, clear peak between 0.5 and 5 eV, but rises to 87 μm² per μm³ by 5 eV. The sphere's plasmon needs ε₁ near −3.5 and a small ε₂.", "From 1.78 eV to 2.57 eV, ε₁ is negative for one polarisation and positive for another, and that is the widest of several such stretches. But to count as hyperbolic it has to be larger in size than ε₂ in both, and no such range is 0.05 eV wide. Within that stretch it comes nearest at 2.19 eV, where ε is −4.2 + 28i along b and 4.2 + 28i at 45° from a."]}, "run_times": {"this_property": ["r²SCAN single point with independent-particle optics (11 atoms, 392 k-points, 196-point k-mesh for the optics, 192 bands, k·p interpolation between the k-points): 90 s on 16 vCPUs (Intel Xeon)."]}}